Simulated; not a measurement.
{"formula": "MgHgSe2", "space_group": "P3m1", "property": "self-trapping of a carrier as a small polaron", "of": {"carrier": "electron"}, "method": {"name": "r²SCAN+rVV10 supercell at one k-point, searched from several distortions in PBEsol, with the carrier's self-interaction avoided by taking its energy from an orbital of the distorted, neutral cell and its forces from a run with a twentieth of it", "program": "VASP 6.6.1, with our DFT code for the permittivities", "known_error": "In 34 cases in oxides and halides, of which only three were free holes, it agreed with measurement on whether a carrier traps itself."}, "notes": ["A starting distortion around a single atom was calculated for Hg, and for no other element.", "The values leave out spin–orbit coupling.", "The remaining notes are on the crystal's structure and ground state.", "Without spin–orbit coupling, a narrow gap in r²SCAN+rVV10 of a compound of Sb, Te, Hg or Tl can be too wide as well as too narrow."], "caution": "Some of these results are doubtful; see the notes after them.", "values": {"trapping_energy_eV": 0.0}, "structure": {"cell": {"a": 4.279, "c": 6.94}, "sites": [["Mg", "1a", 0, 0, 0], ["Hg", "1b", "1/3", "2/3", 0.4892], ["Se", "1a", 0, 0, 0.6283], ["Se", "1b", "1/3", "2/3", 0.106]], "relaxed_in": "r²SCAN+rVV10", "starting_structure": "a calculated one from the Open Quantum Materials Database"}, "ground_state": {"method": "r²SCAN+rVV10", "program": "our DFT code", "energy_above_hull_meV_per_atom": 38, "magnetic_order": "none"}, "notes_on_the_results": {"notes": ["The supercell has 48 atoms, and its images lie 11.0 Å apart. In that cell, at one mean-value k-point, away from Γ, VASP relaxed two starting distortions with PBEsol, in which none bound the electron, and then the likeliest of them with r²SCAN+rVV10. In r²SCAN+rVV10, at that k-point, the undistorted cell's lowest empty orbital is 60% on Se and 38% on Hg, counting only what lies within spheres about the atoms, which would miss much of it if it is s-like.", "No self-trapped electron was found. From the likeliest starting structure it spread too far to count as localised in both functionals, even when the forces that it exerts on the atoms were artificially increased. So the trapping energy is given as 0. A large polaron, wider than the cell, isn't ruled out.", "Another form of this crystal is 3 meV per atom lower, so this one may be unstable to a distortion that this supercell can't hold."]}, "run_times": {"this_property": ["Our DFT code, r²SCAN single point, 2 runs (4 atoms): 5 s (108 k-points) and 10 s (450 k-points) on 4 vCPUs (AMD EPYC).", "Our DFT code, r²SCAN single point with band energies, 2 runs (4 atoms, 243 k-points): 5 s (bands at 4 k-points) and 13 s (bands at 173 k-points) on 4 vCPUs (AMD EPYC).", "Our DFT code, r²SCAN DFPT Γ-point phonons, permittivity and Born charges with their ground state (4 atoms, 450 k-points, further k-points of its own for the field's response): 26 s on 16 vCPUs (AMD EPYC).", "pydefect, finite-size charge corrections: 3 s on 4 vCPUs (Intel Xeon)."]}}